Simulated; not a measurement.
{"property": "capture of carriers at a defect's level", "host": "α-Al₂O₃", "formula": "Al2O3", "space_group": "R-3c", "defect": "Zn on a site of Al next to Zr on a site of Al", "symbol": "Zn_Al–Zr_Al", "level": "(+1/0)", "method": "Every value is calculated by DFT, and not measured, in our plane-wave PAW DFT code. Each is under its method's name: the screened hybrid HSE06; DD-r²SCAN, which is r²SCAN with a share of 1/ε∞ = 0.322 of unscreened exact exchange; the middle-range hybrid HISS; or plain r²SCAN, whose gap is too narrow. The cell has 190 sites, on r²SCAN's lattice, with one mean-value k-point and smooth cutoffs centred on 510 eV (HSE06 and HISS) and 540 eV (DD-r²SCAN and r²SCAN). Each charge's start came from a search of many sites, shapes and spins in r²SCAN and HSE06, on an earlier build. HSE06 relaxed those starts. To find two states that a downhill path joins, one charge's structure is then given the other charge and relaxed. Each method relaxed both states at those spins, and followed each along the line through the minima, with closed shells kept unpolarised. Lower electronic states were searched for at both minima's structures, and not at the other points. The points take a looser SCF tolerance than the default, which moved a test's energy by under 0.2 meV. Where the carrier leaves its orbital on the defect, the difference of the two curves is extended as a straight line. Levels have Kumagai and Oba's correction (Phys. Rev. B 89, 195205), and count from that method's own band edges. The ions beyond the cell are added, as a second vibration that a point charge displaces, to the relaxation energies, Huang–Rhys factors, light, barriers and cross-sections. Cross-sections follow Alkauskas, Yan and Van de Walle (Phys. Rev. B 90, 075202), on each method's anharmonic curves. All take HSE06's electron–phonon coupling with the bands within 26 meV of the edge, uncorrected for the cell's charge, and a point charge's Sommerfeld factor at HSE06's harmonic mean mass. That analysis is by our own code. There is no spin–orbit coupling, dispersion term, vibrational entropy or narrowing of the gap by vibrations.", "lab_check": {"result": "This kind missed most of the marks that were set before it was compared with measurements. Only its levels passed. The figures are HSE06's, mostly for Si, Ge and GaN, and no gate oxide or silicon nitride was checked.", "levels": "Passed in HSE06 and DD-r²SCAN, and missed in the other two. 55 of 57 were found, and missed by 0.13 eV on average (10% of the gap), and by up to 0.67. DD-r²SCAN's missed by 0.13, HISS's by 0.18 and r²SCAN's by 0.28. Differences within a host missed by 0.14 eV, which is 90% of their mean size, though those over 0.2 eV had the right sign in 93% of pairs. The only three in oxides (Ga₂O₃ and ZnO) were all about 0.4 eV too shallow (34 to 71% of their depth). HSE06's gaps of GaN and AlN are 8% too narrow, and the other hybrids' 5 to 16% too wide. Oxides' gaps may be further off.", "relaxation_energies": "Missed. 20 were too large by 0.17 eV on average (53% of the measured mean), as an offset and not a factor, and the other hybrids' were larger still. In GaN about 0.07 eV of that comes from how the measured ones are defined. Changes within a host were good to 28%, and those over 0.1 eV had the right sign in 96% of pairs. Ten phonon energies were 37% too low, largely as they leave out the ions beyond the cell.", "light": "Missed. All 16 energies were too low, by 0.45 eV on average (17%; DD-r²SCAN's missed by 12% and HISS's by 11%) and by up to 1.3 in ZnO, though changes over 0.2 eV within a host all had the right sign. Ten widths in GaN were within 11% on average, but their order was unreliable.", "cross_sections": "Missed badly. 30 of 44 got a value. The 16 that release under three times their relaxation energy were off by a median factor of 10, and by up to 10⁵. The other 14 were off by a median factor of about 6,000, and by up to 10¹⁰ or more, nearly all too low, as were all 7 at attractive centres.", "barriers": "Missed. The cross-sections' own had a value for only 11, which missed by 0.02 eV on average, or as much as their size. Of the 16 classical barriers on the curves, 8 were under 0.1 eV, and the rest were 0.12 to 2.3 eV. So a high barrier or a small cross-section here doesn't show that the real capture is slow."}, "known_error": "A random sample, of 69 levels of 25 defects, was repeated in HSE06 in a cell about twice as large, at one k-point. In gaps over 2 eV the levels moved by 0.3% of the gap on average, the relaxation energies by 1.5% of their mean and the barriers by 5% of theirs. In narrower gaps those were 1.3%, 7% and 27%, the last mostly in a few cases. Cross-sections typically moved under twofold, but at worst by over 10⁵ (in Ge). By the later, fuller set of those repeats, about one in nine distances between the minima, and one in seven Huang–Rhys factors, moved by 10% or more. Searching 26 crossings in all coordinates changed their barriers by about 20% of their mean, and lowered 5 by over 0.1 eV. In a small cell, VASP's HSE06 repeated 172 sums of the two relaxation energies to 0.3% of their mean in the wider gaps, and to 0.5% in the narrower. In one more it ended in another electronic state, and was 55% higher. A barrier that rests on an extended curve is rough. Searching 61 defects again, with three times the random moves, found a lower state at 7 of their 183 stable charges (4%).", "definitions": "Q is the mass-weighted distance along the straight line from the higher charge's minimum (x = 0) to the lower's (x = 1). A charge's relaxation energy is its energy at the other's structure above its own minimum. Its phonon energy is from the cell's curvature along Q about that minimum, and its Huang–Rhys factor counts the phonons in its relaxation. A barrier on the curves is the least classical energy at which the two states meet, with the carrier at its band's edge. Tunnelling or a crossing off the line can make a real activation energy far lower, and a repulsive centre's field adds to it. Marcus's is (released − λ)²/4λ, for the mean relaxation energy λ, where the two are within twofold. A capture is inverted if it releases more than the final charge's relaxation energy. Light's energies are vertical ones, between the level and that band's edge. They're given where they lie in the gap and both charges keep the carrier on the defect, and don't show that it glows. A width is at half height, for a Gaussian. It takes one vibration along the line for all those in the cell, and so is narrower than they would give wherever soft and stiff ones both take part. A cross-section is for direct capture by many phonons alone, into one final structure, and is the coefficient over √(3kT/m), with the density-of-states mass. It leaves out capture through excited or hydrogen-like states, other vibrations, Auger capture and light, so a real one can be far larger. The carrier is taken to be in its band, though many oxides trap holes by themselves. A host's atom between the sites, with an empty site beside it, has sometimes just swung aside by about 1 Å, with its bonds whole. A small v is a vacancy.", "notes_with_values_in_HSE06_unless_they_name_another_method": ["Some of these results are doubtful; see the notes after them."], "band_gap_eV": {"HSE06": 8.11, "DD-r²SCAN": 10.15, "HISS": 9.45, "r²SCAN": 7.15}, "level_above_valence_band_eV": {"HSE06": 0.42, "DD-r²SCAN": 1.24, "HISS": 0.71, "r²SCAN": 0.19}, "distance_between_the_minima_u½Å": {"HSE06": 1.96, "DD-r²SCAN": 2.15, "HISS": 2.15, "r²SCAN": 1.91}, "longest_move_of_an_atom_Å": {"HSE06": 0.17, "DD-r²SCAN": 0.19, "HISS": 0.2, "r²SCAN": 0.16}, "part_of_each_relaxation_energy_from_ions_beyond_the_cell_eV": 0.39, "states": [{"charge": 1, "net_spin_μB": 1, "structure_in_HSE06": "One Zn lies on a 6-fold site of Al, with 6 O at 1.92 to 2.19 Å. One Zr lies on a 6-fold site of Al, with 6 O at 1.98 to 2.12 Å. Those two atoms are 2.87 Å apart.", "relaxation_is_a_rough_one_from_an_extended_curve_in": "HSE06 and r²SCAN", "relaxation_energy_eV": {"HSE06": 0.78, "DD-r²SCAN": 1.07, "HISS": 1.01, "r²SCAN": 0.66}, "phonon_energy_meV": {"HSE06": 31, "DD-r²SCAN": 39, "HISS": 38, "r²SCAN": 26}, "Huang_Rhys_factor": {"HSE06": 16.0, "DD-r²SCAN": 21.0, "HISS": 20.0, "r²SCAN": 14.0}}, {"charge": 0, "net_spin_μB": 0, "structure_in_HSE06": "One Zn lies 0.31 Å from a 6-fold site of Al, with 6 O at 1.91 to 2.30 Å. One Zr lies on a 6-fold site of Al, with 6 O at 2.02 to 2.06 Å. Those two atoms are 2.93 Å apart.", "relaxation_energy_eV": {"HSE06": 0.91, "DD-r²SCAN": 1.47, "HISS": 1.42, "r²SCAN": 0.77}, "phonon_energy_meV": {"HSE06": 33, "DD-r²SCAN": 45, "HISS": 44, "r²SCAN": 29}, "Huang_Rhys_factor": {"HSE06": 19.0, "DD-r²SCAN": 27.0, "HISS": 27.0, "r²SCAN": 17.0}}], "electron_capture": {"reaction": "Zn_Al–Zr_Al(+1) + e⁻ → Zn_Al–Zr_Al(0)", "centre": "attractive", "energy_released_eV": {"HSE06": 7.69, "DD-r²SCAN": 8.9, "HISS": 8.73, "r²SCAN": 6.96}, "barrier_on_the_curves_eV": {"HSE06": "over 2.5", "DD-r²SCAN": "over 2.5", "HISS": "over 2.5", "r²SCAN": "over 2.5"}, "Marcus's_barrier_eV": {"HSE06": "over 2.5", "DD-r²SCAN": "over 2.5", "HISS": "over 2.5", "r²SCAN": "over 2.5"}, "emitted_light_eV": {"HSE06": 6.79, "DD-r²SCAN": 7.43, "HISS": 7.32, "r²SCAN": 6.2}, "its_width_at_0_K_eV": {"HSE06": 0.58, "DD-r²SCAN": 0.72, "HISS": 0.71, "r²SCAN": 0.55}, "absorbed_light_that_frees_the_carrier_eV": {"DD-r²SCAN": 9.97}, "doubts_on_the_cross_section": "In HSE06 the capture releases over three times its relaxation energy, where one vibration gives far too little, and other routes usually take over. An attractive centre often captures much faster through its hydrogen-like states.", "direct_multiphonon_cross_section_at_300_K_cm²": {"HSE06": "under 1e-24", "DD-r²SCAN": "under 1e-24", "HISS": "under 1e-24", "r²SCAN": "under 1e-24"}, "in_HSE06": {"coupling_eV_per_u½Å": 0.022, "coupling_taken_at": "Zn_Al–Zr_Al(+1)", "Sommerfeld_factor_at_300_K": 10.0}}, "hole_capture": {"reaction": "Zn_Al–Zr_Al(0) + h⁺ → Zn_Al–Zr_Al(+1)", "centre": "neutral", "energy_released_eV": {"HSE06": 0.42, "DD-r²SCAN": 1.24, "HISS": 0.71, "r²SCAN": 0.19}, "barrier_rests_on_an_extended_curve_in": "HSE06, DD-r²SCAN and r²SCAN", "barrier_on_the_curves_eV": {"HSE06": 0.05, "DD-r²SCAN": 0.01, "HISS": 0.03, "r²SCAN": 0.09}, "Marcus's_barrier_eV": {"HSE06": 0.05, "DD-r²SCAN": 0.0, "HISS": 0.05, "r²SCAN": 0.1}, "emitted_light_eV": {"DD-r²SCAN": 0.18}, "absorbed_light_that_frees_the_carrier_eV": {"HSE06": 1.33, "DD-r²SCAN": 2.72, "HISS": 2.13, "r²SCAN": 0.95}, "doubts_on_the_cross_section": "The coupling along the line is very weak, as it is where symmetry forbids it, so other vibrations, or a band just past the edge, may carry the capture.", "direct_multiphonon_cross_section_at_300_K_cm²": {"HSE06": 1.7e-17, "DD-r²SCAN": 5.3e-17, "HISS": 3.3e-17, "r²SCAN": 3.8e-18}, "its_range_among_the_hybrids_in_decades": 0.5, "in_HSE06": {"coupling_eV_per_u½Å": 0.0022, "coupling_taken_at": "Zn_Al–Zr_Al(+1)", "Sommerfeld_factor_at_300_K": 1.0, "coefficient_at_300_K_cm³_per_s": 1.3e-10, "cross_section_cm²": {"150 K": 2.3e-17, "450 K": 1.4e-17}, "its_activation_energy_near_300_K_eV": -0.01}}, "agreement_between_methods": {"the_level_lies": {"in the gap's lower half": "HSE06, DD-r²SCAN, HISS and r²SCAN"}, "the_lower_barrier_on_the_curves_is": {"the hole's": "HSE06, DD-r²SCAN, HISS and r²SCAN"}, "the_electron's_capture_is": {"inverted": "HSE06, DD-r²SCAN, HISS and r²SCAN"}, "the_hole's_capture_is": {"not inverted": "HSE06, HISS and r²SCAN", "inverted": "DD-r²SCAN"}, "range_of_λ_among_the_hybrids_as_percent_of_its_mean": 39}, "atoms_in_HSE06": {"orbital_that_takes_the_carrier": "By Löwdin's projections at x = 0.5 and one k-point, which can make like atoms differ, it has 27% on O3 (mostly p), 13% on O9 (mostly p), 10% on Zn1 (mostly d), 7% on O2 (mostly p), 6% on O10 (mostly p) and 5% on O8 (mostly p), and 6% on the half of the atoms that is furthest from the defect.", "bonds_and_near_distances_that_change_most_Å_from_+1_to_0": ["O9–Zn1 2.107 → 2.297", "O8–Zn1 2.159 → 2.297", "O7–Zn1 2.185 → 2.297", "O3–Al2 1.956 → 1.888", "O9–Zr1 2.125 → 2.059", "O3–Al1 1.986 → 1.922"], "columns": "atom | place at x = 0, in Å from the defect's middle | move to x = 1, in Å | moments at x = 0 and 1, in μB | Bader charges likewise", "nearest_atoms": ["Zn1 | -0.02 0.01 1.43 | 0.03 -0.01 0.17 | 0.13 0.00 | 1.46 1.36", "Zr1 | 0.02 -0.01 -1.43 | -0.01 0.01 0.11 | 0.00 0.00 | 2.72 2.72", "O1 | -0.76 1.61 2.18 | -0.02 0.02 0.00 | 0.05 0.00 | -1.59 -1.63", "O2 | -0.98 -1.48 2.17 | -0.03 -0.02 0.00 | 0.07 0.00 | -1.57 -1.63", "O3 | 1.77 -0.12 2.16 | 0.05 -0.02 0.01 | 0.33 0.00 | -1.35 -1.63", "O4 | 1.83 0.10 -2.24 | -0.02 0.01 -0.01 | 0.00 0.00 | -1.59 -1.61", "O5 | -0.81 -1.63 -2.23 | 0.02 0.01 -0.01 | 0.00 0.00 | -1.60 -1.61", "O6 | -0.99 1.52 -2.23 | 0.00 -0.02 -0.02 | 0.00 0.00 | -1.60 -1.61", "O7 | 0.78 -1.39 -0.05 | 0.01 -0.02 0.01 | 0.02 0.00 | -1.56 -1.57", "O8 | 0.82 1.35 -0.03 | 0.02 0.03 -0.01 | 0.05 0.00 | -1.53 -1.57", "O9 | -1.56 0.02 -0.01 | -0.04 0.01 -0.03 | 0.12 0.00 | -1.49 -1.57", "Al1 | 2.40 -1.42 0.80 | 0.00 0.03 0.04 | 0.00 0.00 | 2.59 2.59", "Al2 | 2.39 -1.40 3.50 | 0.02 0.02 -0.03 | 0.00 0.00 | 2.59 2.59", "O10 | 3.83 -1.37 2.13 | 0.05 -0.04 0.00 | 0.07 0.00 | -1.67 -1.72"]}, "curves_in_HSE06": {"columns": "x | Q in u½Å | the cell's energy in eV above its own minimum, of Zn_Al–Zr_Al(+1) | of Zn_Al–Zr_Al(0). Brackets mark a point that the curve leaves out, as one charge's electrons are changing their state there or before it, and a dash one that wasn't obtained.", "points": ["-2.11 | -4.13 | 2.632 | 5.520", "-1.60 | -3.14 | 1.426 | 3.739", "-1.10 | -2.15 | 0.625 | 2.354", "-0.58 | -1.13 | 0.161 | 1.298", "0.00 | 0.00 | 0.000 | 0.511", "0.25 | 0.49 | 0.027 | 0.286", "0.50 | 0.98 | 0.102 | 0.126", "0.75 | 1.47 | 0.218 | 0.031", "1.00 | 1.96 | (0.355) | 0.000", "1.53 | 2.99 | (0.652) | 0.139", "2.10 | 4.11 | – | 0.601", "2.68 | 5.24 | – | 1.403", "3.28 | 6.42 | – | 2.604"]}, "host_crystal": {"primitive_cell_Å": ["-4.7596 0.0000 0.0000", "2.3798 -4.1219 0.0000", "-2.3798 1.3740 4.3321"], "supercell_matrix": [[-2, -3, -1], [0, 2, -1], [3, 0, -1]], "nearest_image_Å": 12.7, "means_over_directions_in_r²SCAN": {"optical_permittivity": 3.1, "static_permittivity": 10.1, "mean_longitudinal_optical_phonon_meV": 108}, "masses_of_one_band_and_valley_in_HSE06": {"electron": {"density_of_states": 0.38, "harmonic_mean": 0.38}, "hole": {"density_of_states": 2.1, "harmonic_mean": 0.9}}}, "notes_on_the_results": {"notes_with_values_in_HSE06_unless_they_name_another_method": ["This Zn_Al–Zr_Al(+1) lies 0.16 eV above the lowest that was found at that charge, and so is metastable. The level between the two charges' lowest states is at 0.58 eV from the valence band's edge."]}, "run_times": ["HSE06 relaxation and search for lower electronic states in our DFT code, 4 runs (190 atoms): 18 to 42 s each on one H100.", "HSE06 in our DFT code: both charges' relaxations, the points of both curves, and the searches for lower electronic states (190 atoms): 223 s on one H100.", "HSE06 relaxation of the perfect supercell, and band edges in the primitive cell, in our DFT code (190 atoms): 22 s on one H200.", "HSE06 electron–phonon couplings with the band edges in our DFT code (190 atoms): 108 s on one H100.", "DD-r²SCAN in our DFT code: both charges' relaxations, the points of both curves, and the searches for lower electronic states (190 atoms): 281 s on one H100.", "DD-r²SCAN relaxation of the perfect supercell, and band edges in the primitive cell, in our DFT code (190 atoms): 14 s on one H200.", "HISS in our DFT code: both charges' relaxations, the points of both curves, and the searches for lower electronic states (190 atoms): 240 s on one H100.", "HISS relaxation of the perfect supercell, and band edges in the primitive cell, in our DFT code (190 atoms): 28 s on one H200.", "r²SCAN in our DFT code: both charges' relaxations, the points of both curves, and the searches for lower electronic states (190 atoms): 598 s on 32 vCPUs (Intel Xeon 6975P-C).", "r²SCAN relaxation of the perfect supercell, and band edges in the primitive cell, in our DFT code (190 atoms): 12 s on 32 vCPUs (AMD EPYC)."]}